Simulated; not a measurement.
{"formula": "ZrSnPo", "space_group": "P4/nmm", "property": "optical response and colour of a metal", "method": {"name": "r²SCAN+rVV10", "program": "dft", "known_error": "In our tests on 21 metals, its reflectance near 633 nm missed the measured one by 4 percentage points in the median, but by 19 to 28 in copper, TiN and AuAl₂, and in an earlier test by 38 in VN."}, "notes": ["The spectrum is that of independent particles, without local fields or spin–orbit coupling. The free electrons' damping isn't calculated, but taken as 0.1 eV. The transitions between bands are smeared by 0.1 eV, and their lifetimes, which would smooth peaks and dips, are left out.", "A reflectance is a flat surface's at normal incidence, and the colour is that of its mirror reflection in daylight. They and ε are means over polarisations. The film is free-standing and has that mean ε, and the sunlight is AM1.5G. The sphere is far smaller than the wavelength, and a value for a range is a mean over photon energy.", "The lowest plasmon is taken as the first energy at which ε₁ rises through zero with an ε₂ under 2, or under 5 if that zero is sharp. The strongest peak of energy loss can lie far higher. Over 8 eV ε₁ often grazes zero, so the plasmon can be many eV wide, and another zero could have counted. Its energy hasn't been tested against measurement.", "The remaining notes are on the crystal's structure and ground state.", "Nearly all the compounds of Po from which the hull is built are copies of like elements' compounds, so a missing competing phase is likelier than usual."], "values": {"unscreened_plasma_energy_of_free_electrons_eV": 2.48, "least_unscreened_plasma_energy_over_polarisations_eV": 0.9, "polarisation_of_plasmon_and_onset": "across c", "lowest_plasmon_eV": 16.28, "interband_onset_eV": null, "reflectance_percent": {"450 nm": 49, "550 nm": 49, "633 nm": 51, "650 nm": 51}, "permittivity_at_633_nm": {"ε1": 15, "ε2": 23}, "interband_ε2": {"0.5 eV": 8.4, "0.75 eV": 8.6, "1 eV": 14, "1.25 eV": 16, "1.5 eV": 17, "2 eV": 23, "3 eV": 21, "5 eV": 14}, "colour_CIELAB": {"L*": 76, "a*": 2, "b*": 1, "C*": 2}, "sunlight_absorbed_by_an_opaque_piece_percent": 51, "daylight_through_a_10_nm_film_percent": 20, "width_of_hyperbolic_range_eV": 0.35, "absorption_of_a_small_sphere_in_water_um2_per_um3": {"400 to 700 nm": 8.9, "700 to 1350 nm": 3.4}, "mean_interband_ε2_from_800_to_2500_nm": 13}, "structure": {"origin_choice": 2, "cell": {"a": 4.137, "c": 8.942}, "sites": [["Zr", "2c", 0.25, 0.25, 0.2548], ["Sn", "2a", 0.75, 0.25, 0], ["Po", "2c", 0.25, 0.25, 0.6208]], "relaxed_in": "r²SCAN+rVV10", "starting_structure": "a guess, made by putting other elements into another crystal's structure, with its cell estimated from like compounds, by learned potentials and a fit to DFT's volumes"}, "ground_state": {"method": "r²SCAN+rVV10", "program": "dft", "energy_above_hull_meV_per_atom": 0, "magnetic_order": "none"}, "notes_on_the_results": {"notes": ["The DFT code found the electrons' ground state again for the spectrum, with its own PAW datasets, at the structure that an earlier build had relaxed. The spectrum's ε₁ includes, at each photon energy, the part from the empty bands above those that are summed, and from the atoms' cores where their datasets allow that.", "The free electrons' plasma energy is 2.48 eV (3.0 across c and 0.9 along c). The plasmon is given for light polarised across c, where the crystal conducts best. That polarisation's ε₁ first rises through zero at 0.73 eV, but with an ε₂ of 8.9 that is too damped to count as a plasmon. The lowest zero that is sharp, or has little loss, is the plasmon at 16.28 eV.", "Up to 8 eV, the mean ε₂ of the transitions between bands has a local peak of 23 at 2.0 eV. For light polarised across c, the ε₂ of the transitions between bands is already over 1 at 0.3 eV, the lowest energy that is looked at, so no onset is given. A clear window, in which it stays under 1 just above the plasmon, is looked for only where the plasmon lies under 5 eV.", "At 633 nm, depending on the polarisation, it reflects 50% across c and 53% along c, a contrast of 3 points.", "Between 0.5 and 5 eV, a small sphere of it in water absorbs with its most prominent peak at 0.70 eV, where its cross-section for each volume is 5.9 μm² per μm³ and ε is −2.9 + 8.8i for the polarisation that absorbs most. By 5 eV that cross-section has risen further, to 37. The sphere's plasmon needs ε₁ near −3.5 and a small ε₂.", "From 0.3 eV, the lowest energy that is looked at, to 0.65 eV the crystal is hyperbolic: ε₁ is negative for one polarisation and positive for another, and in both larger in size than ε₂. The loss matters least at 0.48 eV, where ε is −47 + 18i across c and 24 + 7.3i along c. Its upper end is set by the negative ε₁, and just beyond it ε is −7.9 + 8.8i across c."]}, "run_times": {"this_property": ["r²SCAN+rVV10 single point with independent-particle optics (6 atoms, 384 k-points, 54 empty bands, k·p interpolation between 192 of the k-points): 12 s on 16 vCPUs (Intel Xeon)."]}}